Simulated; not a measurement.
{"formula": "TlTcH2Cl8", "space_group": "C2/m", "property": "magnetic ground state among collinear orders", "method": {"name": "r²SCAN+rVV10", "program": "dft", "known_error": "On insulators without a U in our tests, it told rightly whether a magnet has a net moment or is an antiferromagnet in 124 of 135, missed measured ordered moments by 0.4 μB on average, and gave an order to 9 of 22 that really have none. Its competing phases and elements may have used any of our builds. Put on one zero, their energies agreed within 0.13 meV per atom in nine of ten, but about one magnetic run in fifty ended in another state."}, "notes": ["The moments are spins alone, and a site's is that within a sphere whose radius is about 0.4 of its atom's shortest bond. That holds only a third to three quarters of a 4d or 5d ion's spin.", "A label such as Cl1 counts that element's sites, in the structure's order.", "The values with spin–orbit coupling rest on a further run, with no atom moved and the spins started along c. All the others leave it out.", "Without a U, the gap in r²SCAN+rVV10 of a compound with moments on an open d shell can be several times too narrow."], "caution": "Some of these results are doubtful; see the notes after them.", "values": {"magnetic_order": "antiferromagnetic", "kind_of_order_is_decided_in_this_method": true, "net_moment_μB_per_formula_unit": 0.0, "site_moments_μB": {"Tl": [0.17, -0.17], "Tc": [1.78, -1.78], "Cl1": [0.06, -0.06], "Cl3": [0.04, -0.04]}, "with_spin_orbit": {"sizes_of_spin_moments_μB": {"Tl": 0.17, "Tc": 1.77}}, "without_it_on_the_same_k_points": {"sizes_of_spin_moments_μB": {"Tl": 0.17, "Tc": 1.78}}, "list_of_orders": [{"order": "the ground state's order (spins opposed in all of the Tc–Tc pairs at 6.20 Å and none at 7.73 Å)", "energy_meV_per_magnetic_atom": -3.6}, {"order": "spins opposed in half of the Tc–Tc pairs at 6.20 Å and none at 7.73 Å", "energy_meV_per_magnetic_atom": -2.6}, {"order": "parallel spins", "energy_meV_per_magnetic_atom": 0}, {"order": "spins opposed in half of the Tc–Tc pairs at 6.20 Å and all at 7.73 Å", "energy_meV_per_magnetic_atom": 34}]}, "structure": {"cell": {"a": 10.042, "b": 7.267, "c": 7.726, "beta": 94.74}, "sites": [["Tl", "2a", 0, 0, 0], ["Tc", "2c", 0, 0, 0.5], ["H", "4i", 0.2739, 0, 0.7918], ["Cl", "4i", 0.2339, 0, 0.5254], ["Cl", "4i", 0.2968, 0, 0.9643], ["Cl", "8j", -0.0007, 0.2283, 0.2849]], "relaxed_in": "r²SCAN+rVV10", "starting_structure": "a calculated one from the Alexandria database"}, "ground_state": {"method": "r²SCAN+rVV10", "program": "dft", "energy_above_hull_meV_per_atom": 35}, "notes_on_the_results": {"notes": ["By their coarse meshes of k-points, the list's energies can be several meV off.", "Spins are opposed in all of the Tc–Tc pairs at 6.20 Å and in none at 7.27 Å. The spins form alternating (100) layers, 5.0 Å apart. With its spins parallel, the net moment is 2.00 μB per formula unit, which counts the spin outside the spheres too.", "This is the lowest state found from 11 collinear starts. The list's distances and energies, per Tc, are from rougher runs with fewer k-points, on the structure relaxed from parallel spins. With the two compared states relaxed and with the full k-points, this state lies 3.8 meV per Tc below parallel spins. The list leaves out further states, from +34 up."]}}